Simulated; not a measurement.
{"formula": "MnN", "space_group": "Fm-3m", "property": "surface energy and work function", "of": {"face": "(2 1 0)", "termination": "half a plane of MnN, with MnN at 0.94 Å beneath it as cut"}, "method": {"name": "r²SCAN on a slab", "program": "dft", "known_error": "In our r²SCAN tests on four faces of Fe and Ni, work functions were 0.25 to 1.0 eV too low, and Fe's mean surface energy matched measurement; other magnets' are untested."}, "notes": ["The slab was started in the crystal's magnetic order, and no other was tried at the face.", "The surface stress is rough: in our test on one face of a metal, it went from 0.8 to 1.9 N/m with the mesh and the thickness.", "The moments are sizes, for each element's outermost atoms, however deep those lie. Each is within a sphere whose radius is about 0.4 of its atom's shortest bond, so a change in that bond at the face changes the value by that alone.", "The cut leaves half of one plane on each side, and a face that ends in a whole plane can have very different values.", "The cut breaks 51.1 Mn–Mn (2.95 to 2.98 Å) and 30.7 Mn–N (2.07 to 2.10 Å) bonds per nm², for the two new faces together.", "The slab is bare and stoichiometric. A learned potential (PET-OMat) chose its cut and starting positions, from which r²SCAN relaxed it. A reconstruction may have been missed, and no other thickness was tried.", "The remaining notes are on the crystal's structure and ground state.", "r²SCAN can give a metal moments that are too large, or that the real one lacks, and can choose the wrong order.", "r²SCAN's large moments on Mn made several metals' volumes over 5% too large in our tests."], "caution": "The crystal's structure or ground state is in some doubt; see the notes after the results.", "structure": {"cell": {"a": 4.188}, "sites": [["Mn", "4a", 0, 0, 0], ["N", "4b", 0.5, 0.5, 0.5]], "relaxed_in": "r²SCAN", "starting_structure": "a calculated one from the Materials Project", "slab": {"atoms": 48, "thickness_A": 11.3, "surface_cell": {"a": 4.21, "b": 9.3, "gamma": 90.0}}}, "values": {"surface_energy_J_per_m2": 1.49, "work_function_eV": 3.93, "tensile_surface_stress_averaged_over_directions_N_per_m": 3.4, "outer_atoms_move_out_from_slab_middle_A": {"Mn": -0.07, "N": -0.15}, "moment_within_spheres_of_topmost_atoms_μB": {"Mn": 3.6}, "their_moment_within_spheres_in_the_crystal_μB": {"Mn": 3.3}}, "ground_state": {"method": "r²SCAN", "program": "dft", "energy_above_hull_meV_per_atom": 0, "magnetic_order": "antiferromagnetic"}, "notes_on_the_results": {"notes": ["Another cut of this face gives 1.49 J/m².", "The remaining notes are on the crystal's structure and ground state.", "In its magnetic order, a distortion strains the crystal by up to 1.0%, which is averaged out in the structure that is given."]}, "run_times": {"this_property": ["The learned potential PET-OMat, first guess at the structure, which DFT may not use (4 atoms): 8 s on 4 vCPUs (Intel Xeon).", "The learned potential PET-OMat, screening and relaxations of candidate slabs, 2 runs (at most 96 atoms): 27 s (1 face) and 61 s (7 faces) on 16 vCPUs.", "r²SCAN relaxation in a fixed cell, 3 runs (spin-polarised, cell with vacuum): from 58 s (12 atoms, 169 k-points, 5 steps) to 7.5 min (24 atoms, 81 k-points, 5 steps) on 16 vCPUs, summing to 16 min.", "r²SCAN single point, 4 runs (spin-polarised): from 34 s (12 atoms, 361 k-points, cell with vacuum) to 3.2 min (48 atoms, 78 k-points, cell with vacuum) on 16 vCPUs (AMD EPYC), summing to 7.1 min.", "r²SCAN single point, 2 runs (4 atoms, spin-polarised): 17 s (5,776 k-points) and 92 s (5,915 k-points) on 4 vCPUs (AMD EPYC).", "Together these used 6.6 vCPU-hours.", "These runs were for 3 cuts of its faces together."]}}